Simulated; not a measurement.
{"formula": "Mg3Nb6O11", "space_group": "P-3m1", "property": "point defect", "of": {"defect": "Cl on O's site", "site": ["O", "2d", "1/3", "2/3", 0.8123]}, "method": {"name": "r²SCAN supercell at one k-point, searched from several starting structures in PBEsol, relaxed in VASP, given its energies by single points in our DFT code, corrected for its size, and set against HSE06's band edges", "program": "VASP 6.6.1 for the supercells' structures, with our DFT code for their energies, our DFT code for the band edges and the permittivity, and pydefect 0.10.1 for the correction", "known_error": "Twenty donors' levels were 0.15 eV from measured ones on average, but the seven deeper than 0.1 eV were 0.4 off and the worst 1.4; formation energies were 0.5 eV off for Schottky and Frenkel pairs, nearly all in halides, and a like calculation of neutral oxygen vacancies was 0.8 eV off. All those tests but the oxygen vacancies' had VASP's energies for the supercells, and not our DFT code's. The cells weren't relaxed again in our DFT code, which would usually change the energies only slightly."}, "notes": ["Cl₂ and O₂ are taken as no richer than at 1000 K and 1 bar, and all else is at 0 K.", "Only the nearest neighbours are listed, so longer bonds may be left out."], "caution": "Some of these results are doubtful; see the notes after them.", "structure": {"cell": {"a": 6.049, "c": 7.467}, "sites": [["Mg", "1a", 0, 0, 0], ["Mg", "2d", "1/3", "2/3", 0.0765], ["Nb", "6i", 0.1544, 0.8456, 0.653], ["O", "2d", "1/3", "2/3", 0.8123], ["O", "3f", 0.5, 0, 0.5], ["O", "6i", 0.1559, 0.8441, 0.1733]], "relaxed_in": "r²SCAN", "starting_structure": "a measured one from the Crystallography Open Database"}, "values": {"host_band_gap_eV": 1.23, "stable_charges": [1, 0], "further_charges_may_be_stable": true, "transition_levels": [{"charges": "+1/0", "above_valence_band_eV": null, "below_conduction_band_eV": null}], "formation_energy_with_fermi_level_at_valence_band_top_eV": {"+1": 0.27, "0": null}, "formation_energy_with_fermi_level_in_mid_gap_eV": 0.89, "growth_for_these_energies": {"favours_the_defect": "most", "chemical_potentials_from_elements_at_0_K_eV": {"Cl": -2.43, "O": -4.44}, "in_equilibrium_with": ["elemental Nb", "solid MgCl₂ from the Materials Project", "solid NbO from the Materials Project"]}}, "ground_state": {"method": "r²SCAN", "program": "our DFT code", "energy_above_hull_meV_per_atom": 0, "magnetic_order": "none"}, "notes_on_the_results": {"notes": ["Charges from +1 to −1 were calculated, in a supercell of 60 atoms whose images lie 9.6 Å apart. There, at one mean-value k-point, away from Γ, VASP relaxed ten defect structures with PBEsol, and then, with r²SCAN, the best at each charge that the defect held. A relaxation stops, often at its first step in the second functional, once it is predicted to gain under 4 meV more in the first or 8 meV in the second, and that gain is counted. One that runs out of steps may have up to 50 meV left. The size correction (after Kumagai and Oba) uses a static permittivity of 10.3 to 14.3 by axis. Of three sites it is on the one that is lowest at a charge of +1, by 0.94 and 2.37 eV in PBEsol. Its other charges were started only there, and on another site its levels may differ.", "Aligned by the mean electrostatic potential, HSE06's valence-band top lies 0.40 eV below r²SCAN's, and its conduction-band bottom 0.34 eV above r²SCAN's, whose gap is 0.50 eV with the supercell's settings. Unless it is said below, a deep level stays put while those edges move, so its depth changes by that edge's shift.", "The formation energies and levels are from single points in our DFT code with r²SCAN, at the same k-point, on the structures that VASP relaxed: the perfect cell's and the defect's at a charge of +1. The elements' energies are our DFT code's too, as the chemical potentials are. The structures, the spins, the orbitals that decide which states count and the band masses are VASP's. So are r²SCAN's own gap and band edges above.", "The level (+1/0) isn't settled: at a charge of 0, not every starting structure settled in the search for a distortion that traps its electron. It isn't known whether the defect can turn negative.", "At a charge of +1, it has 3 Nb at 2.59 Å, 1 Mg at 2.60 Å and 9 O at 2.89 to 3.11 Å, where O had 1 Mg at 1.97 Å, 3 Nb at 2.22 Å and 6 O at 3.03 Å, and lies 0.5 Å off the site, and one Mg atom has moved 1.2 Å away from the defect's site.", "These further numbers aren't settled. With a calculated band mass of 1.1 free-electron masses, a hydrogen-like model would bind the electron at a charge of 0 by roughly 0.094 eV.", "These numbers aren't settled, and are only for information. With the Fermi level at the valence-band top, the formation energy came out at 1.41 eV or less at a charge of 0. A bound isn't a run's energy, but that of the next charge with a weakly bound carrier added.", "The remaining notes are on the crystal's structure and ground state.", "At its size, the gap in r²SCAN is typically 20 to 40% too narrow, by our tests, and can be under half the real one."]}, "run_times": {"this_property": ["Our DFT code, r²SCAN single point, 3 runs: from 5 s (20 atoms, 36 k-points) to 16 s (60 atoms, 1 k-point) on 4 vCPUs (Intel Xeon), summing to 36 s.", "Our DFT code, HSE06 single point with band energies (20 atoms, 100 k-points, bands at 2 k-points): 1.9 min on 16 vCPUs (AMD EPYC).", "Our DFT code, r²SCAN single point with band energies (20 atoms, 100 k-points, bands at 4 k-points): 6 s on 4 vCPUs (AMD EPYC).", "Our DFT code, r²SCAN DFPT Γ-point phonons, permittivity and Born charges with their ground state (20 atoms, 5×5×5 k-mesh, 5×5×5 k-mesh for the density and further k-points of its own for the field's response): 3.2 min on 4 vCPUs (Intel Xeon Platinum 8488C).", "pydefect, finite-size charge corrections, 9 runs: 2 to 3 s each on 4 vCPUs (AMD EPYC), summing to 20 s.", "Its runs, timed or not, include those on the perfect crystal, and any on an element, but not those behind its hull of competing phases."]}}